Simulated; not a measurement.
{"material": "amorphous SiO₂ on Ge₇Sn", "family": "amorphous insulators on silicon, germanium and other cubic channels", "design": {"channel": "Ge7Sn", "host": "Si", "guest": null, "share": 0.3, "nitrogen": 0}, "what": "one periodic stack of amorphous SiO₂ and Ge₇Sn(001), with two interfaces", "formula": "Sn12Ge76O114Si49", "method": "A stack is periodic, with two abrupt interfaces on Ge₇Sn(001), and has no native oxide, interlayer, hydrogen or fixed charge. The insulator has just enough extra anions to take the electrons of the faces' cut bonds. The channel is an unstrained, ordered cell of eight atoms, and not a random alloy. The insulator was melted and quenched between the faces by the learned potential PET-MAD, with every mass set to 25 u, under restraints that keep the channel whole, its back bonds free of anions, the anions apart and the film unpolarised. Then r²SCAN relaxed it for up to about eight steps at one k-point, with the channel's inner planes held, and lined up the two sides by the potentials at their atoms. The insulator's edges are medians over 6 cells of the glass alone, which PET-MAD quenched and r²SCAN relaxed. They are from PBE0 with 1/ε∞ of exact exchange, in one snapshot of PET-MAD's zero-point and 300 K vibrations. The channel's edges are HSE06's at r²SCAN's lattice, with the valence edge raised as spin–orbit coupling raises r²SCAN's. The code is our DFT code, but for the channel's lattice and spin–orbit shift and the glass's ε∞, which are VASP's.", "check_against_measurements": {"summary": "This method failed its check, against internal photoemission from one group on 12 channels and photoemission from seven groups on silicon. Between channels, a change in the insulator's conduction edge over the channel's valence edge was 0.68 eV off (root mean square), where 0.5 was allowed and predicting no change gives 0.70. A change of insulator was 0.69 eV off for electrons, against 0.64, and 0.87 for holes, against 0.92. Without silica, both were about twice as far off as predicting no change. Against internal photoemission, the conduction edges of insulators other than silica lay 0.5 eV too low on silicon, on average, and 0.5 eV too high on germanium. Barriers for holes were 0.7 eV too high on average, and Al₂O₃'s and HfO₂'s on silicon 0.9 to 2.3 eV too high. Nine of the alloy channels weren't compared, SiGe among them. The channel's gap, which the barrier for electrons subtracts, is unchecked, as are the density, the permittivity and the bonds.", "properties": {}}, "caveats": ["The potential feels no long-range field, and it sets where the ions near the interface end up, and so the interface's dipole. Melting eight pairs again in r²SCAN moved their mean barriers by up to 0.7 eV, and the standard errors leave that out.", "A stack has a gap if r²SCAN gives it over 0.3 eV at its one k-point. The others are averaged in, and the mean is unsound if they are the majority.", "By our own rule, a cell is partly crystallised if its cations' strongest Bragg peak is over half a perfect crystal's. Glassy ones have 0.15 to 0.4 of it, and some lie between.", "The hybrid's gaps of these glasses can miss those of real films by about 2 eV either way. Silica's is 9.9 eV against a measured 8.9 (Afanas'ev and Stesmans, 2000)."], "caution": "Some of these results are doubtful; see the notes after them.", "this_stack": {"electron_barrier_ev": 5.024, "hole_barrier_ev": 4.787, "r2scan_gap_at_one_k_point_ev": 0.49}, "mean_of_all_stacks": {"electron_barrier_ev": 4.811, "hole_barrier_ev": 5.0, "percent_with_a_gap": 50.0}, "partly_crystallised": false, "strongest_bragg_peak_of_the_cations": 0.157, "mean_atom_of_the_channel_faces": {"bonds_to_insulator_anions": 2.0, "bonds_to_insulator_cations": 0.0, "bonds_along_the_face": 0.125, "share_with_under_four_bonds": 0.125}, "largest_force_left_ev_angstrom": 0.269, "quench_ps": 13.8, "structure_from_learned_potential": {"lattice_angstrom": [[11.592, 0.0, 0.0], [0.0, 11.592, 0.0], [0.0, 0.0, 33.615]], "sites_fractional": [["Ge", 0.0963, 0.0335, 0.4484], ["Ge", 0.18, 0.2195, 0.424], ["Ge", 0.9604, 0.4545, 0.4358], ["Ge", 0.3211, 0.7723, 0.4441], ["Ge", 0.5027, 0.9948, 0.4332], ["Ge", 0.7665, 0.2616, 0.4116], ["Ge", 0.5051, 0.5031, 0.4265], ["Ge", 0.7147, 0.6888, 0.4534], ["Ge", 0.1039, 0.3764, 0.3853], ["Sn", 0.3776, 0.143, 0.3933], ["Ge", 0.1493, 0.8693, 0.3977], ["Sn", 0.3736, 0.6382, 0.3844], ["Ge", 0.6256, 0.3856, 0.3802], ["Sn", 0.9037, 0.0938, 0.389], ["Ge", 0.6344, 0.8637, 0.3949], ["Sn", 0.8735, 0.632, 0.3964], ["Ge", 0.996, 0.2478, 0.3415], ["Ge", 0.2519, 0.0006, 0.348], ["Ge", 0.0088, 0.7614, 0.3502], ["Ge", 0.2413, 0.4956, 0.3457], ["Ge", 0.5031, 0.2569, 0.3429], ["Ge", 0.7447, 0.9905, 0.3465], ["Ge", 0.513, 0.7621, 0.3437], ["Ge", 0.7542, 0.5105, 0.3438], ["Ge", 0.125, 0.125, 0.3032], ["Ge", 0.375, 0.375, 0.3032], ["Ge", 0.125, 0.625, 0.3032], ["Ge", 0.375, 0.875, 0.3032], ["Ge", 0.625, 0.125, 0.3032], ["Ge", 0.875, 0.375, 0.3032], ["Ge", 0.625, 0.625, 0.3032], ["Ge", 0.875, 0.875, 0.3032], ["Ge", 0.0041, 0.9959, 0.2615], ["Ge", 0.2459, 0.2541, 0.2615], ["Ge", 0.0041, 0.4959, 0.2615], ["Ge", 0.2459, 0.7541, 0.2615], ["Ge", 0.5041, 0.9959, 0.2615], ["Ge", 0.7459, 0.2541, 0.2615], ["Ge", 0.5041, 0.4959, 0.2615], ["Ge", 0.7459, 0.7541, 0.2615], ["Ge", 0.125, 0.375, 0.217], ["Sn", 0.375, 0.125, 0.217], ["Ge", 0.125, 0.875, 0.217], ["Sn", 0.375, 0.625, 0.217], ["Ge", 0.625, 0.375, 0.217], ["Sn", 0.875, 0.125, 0.217], ["Ge", 0.625, 0.875, 0.217], ["Sn", 0.875, 0.625, 0.217], ["Ge", 0.0041, 0.2541, 0.1724], ["Ge", 0.2459, 0.9959, 0.1724], ["Ge", 0.0041, 0.7541, 0.1724], ["Ge", 0.2459, 0.4959, 0.1724], ["Ge", 0.5041, 0.2541, 0.1724], ["Ge", 0.7459, 0.9959, 0.1724], ["Ge", 0.5041, 0.7541, 0.1724], ["Ge", 0.7459, 0.4959, 0.1724], ["Ge", 0.125, 0.125, 0.1307], ["Ge", 0.375, 0.375, 0.1307], ["Ge", 0.125, 0.625, 0.1307], ["Ge", 0.375, 0.875, 0.1307], ["Ge", 0.625, 0.125, 0.1307], ["Ge", 0.875, 0.375, 0.1307], ["Ge", 0.625, 0.625, 0.1307], ["Ge", 0.875, 0.875, 0.1307], ["Ge", 0.9904, 0.006, 0.0926], ["Ge", 0.2571, 0.2491, 0.0857], ["Ge", 0.0076, 0.4972, 0.087], ["Ge", 0.2542, 0.7494, 0.092], ["Ge", 0.5075, 0.9936, 0.0874], ["Ge", 0.7417, 0.253, 0.0844], ["Ge", 0.4979, 0.4961, 0.0864], ["Ge", 0.7482, 0.7531, 0.0916], ["Ge", 0.1345, 0.379, 0.0437], ["Sn", 0.3807, 0.1081, 0.0363], ["Ge", 0.1318, 0.8879, 0.06], ["Sn", 0.3738, 0.6324, 0.0408], ["Ge", 0.6113, 0.3748, 0.0382], ["Sn", 0.8517, 0.0978, 0.04], ["Ge", 0.6474, 0.881, 0.0462], ["Sn", 0.8721, 0.6341, 0.043], ["Ge", 0.0173, 0.2277, 0.0121], ["Ge", 0.1973, 0.0027, 0.0023], ["Ge", 0.0733, 0.7844, 0.0016], ["Ge", 0.2145, 0.5353, 0.996], ["Ge", 0.5131, 0.2288, 0.9861], ["Ge", 0.8046, 0.9071, 0.9906], ["Ge", 0.5295, 0.7546, 0.0035], ["Ge", 0.7077, 0.5356, 0.0013], ["O", 0.365, 0.9228, 0.4321], ["O", 0.7057, 0.1263, 0.797], ["O", 0.0357, 0.8057, 0.5716], ["O", 0.505, 0.8186, 0.8078], ["O", 0.2002, 0.5348, 0.6688], ["O", 0.1975, 0.0419, 0.4898], ["O", 0.9709, 0.5713, 0.7633], ["Si", 0.4559, 0.2512, 0.5354], ["O", 0.3959, 0.1925, 0.8724], ["O", 0.6177, 0.646, 0.9812], ["O", 0.7434, 0.8122, 0.565], ["Si", 0.6214, 0.0524, 0.691], ["O", 0.3197, 0.9378, 0.8317], ["O", 0.247, 0.8568, 0.6864], ["O", 0.4492, 0.7632, 0.5674], ["O", 0.1104, 0.1236, 0.989], ["O", 0.0542, 0.2236, 0.6175], ["O", 0.8032, 0.538, 0.6452], ["Si", 0.2542, 0.9599, 0.7895], ["O", 0.0711, 0.894, 0.6422], ["O", 0.9614, 0.7948, 0.7697], ["Si", 0.558, 0.9065, 0.6466], ["O", 0.1555, 0.2578, 0.4749], ["O", 0.1414, 0.8883, 0.9693], ["O", 0.168, 0.0768, 0.6681], ["O", 0.696, 0.9111, 0.7817], ["O", 0.1074, 0.2446, 0.7685], ["Si", 0.3617, 0.1491, 0.9164], ["O", 0.6348, 0.4135, 0.9027], ["O", 0.4528, 0.3511, 0.6386], ["Si", 0.6762, 0.0917, 0.9209], ["O", 0.7894, 0.5023, 0.8007], ["O", 0.9224, 0.7264, 0.6338], ["O", 0.6805, 0.9826, 0.6525], ["O", 0.6841, 0.0316, 0.571], ["O", 0.854, 0.6065, 0.5724], ["O", 0.8465, 0.3551, 0.4439], ["O", 0.8191, 0.0889, 0.9231], ["O", 0.4341, 0.3671, 0.5616], ["Si", 0.0188, 0.3002, 0.7363], ["Si", 0.2076, 0.2011, 0.7972], ["Si", 0.5385, 0.6537, 0.7234], ["Si", 0.7899, 0.9417, 0.5687], ["O", 0.2046, 0.301, 0.6712], ["O", 0.4755, 0.1362, 0.5612], ["O", 0.8494, 0.1735, 0.8505], ["O", 0.7925, 0.5745, 0.8847], ["Si", 0.3259, 0.5511, 0.7547], ["O", 0.9577, 0.3069, 0.9716], ["Si", 0.7611, 0.4678, 0.9122], ["Si", 0.408, 0.8312, 0.8413], ["Si", 0.7588, 0.0264, 0.7689], ["O", 0.3751, 0.5928, 0.5255], ["O", 0.6009, 0.5884, 0.4556], ["Si", 0.7485, 0.6785, 0.5521], ["Si", 0.1375, 0.7146, 0.5628], ["O", 0.9051, 0.3432, 0.7594], ["O", 0.1205, 0.6894, 0.8107], ["O", 0.2153, 0.4475, 0.5065], ["O", 0.3994, 0.2459, 0.9492], ["O", 0.3144, 0.8758, 0.7578], ["O", 0.4194, 0.029, 0.9296], ["O", 0.5618, 0.1794, 0.6853], ["O", 0.4642, 0.5646, 0.7506], ["O", 0.6256, 0.5479, 0.8398], ["O", 0.0868, 0.6018, 0.5407], ["O", 0.9142, 0.7761, 0.0038], ["Si", 0.5942, 0.4245, 0.8557], ["O", 0.9676, 0.083, 0.4732], ["O", 0.404, 0.4517, 0.4626], ["O", 0.9057, 0.6579, 0.8321], ["O", 0.5627, 0.0411, 0.4801], ["O", 0.6631, 0.376, 0.6672], ["Si", 0.9025, 0.5953, 0.6181], ["Si", 0.3541, 0.3163, 0.854], ["O", 0.0551, 0.9438, 0.7187], ["Si", 0.1989, 0.4718, 0.906], ["O", 0.2611, 0.6658, 0.7368], ["O", 0.6443, 0.1316, 0.8762], ["O", 0.7888, 0.4947, 0.7212], ["O", 0.6454, 0.2012, 0.4371], ["O", 0.6161, 0.2058, 0.6139], ["O", 0.7117, 0.7323, 0.826], ["O", 0.2551, 0.3586, 0.8853], ["O", 0.2225, 0.1187, 0.9148], ["O", 0.4545, 0.5639, 0.61], ["O", 0.4105, 0.7873, 0.4879], ["O", 0.4718, 0.8298, 0.9621], ["O", 0.0147, 0.2185, 0.9021], ["Si", 0.1668, 0.5425, 0.6225], ["O", 0.2378, 0.7762, 0.5375], ["Si", 0.3125, 0.5304, 0.488], ["Si", 0.9875, 0.677, 0.795], ["Si", 0.636, 0.1625, 0.4833], ["O", 0.2949, 0.4355, 0.7297], ["O", 0.8989, 0.0139, 0.7712], ["Si", 0.4006, 0.4341, 0.603], ["O", 0.2515, 0.6321, 0.4612], ["O", 0.6302, 0.173, 0.9566], ["O", 0.7587, 0.6755, 0.5039], ["O", 0.2644, 0.5064, 0.9469], ["O", 0.4566, 0.4062, 0.8528], ["O", 0.7807, 0.4904, 0.959], ["Si", 0.7163, 0.4996, 0.6808], ["Si", 0.0058, 0.9243, 0.7633], ["O", 0.8618, 0.9718, 0.5289], ["O", 0.1696, 0.1852, 0.5517], ["O", 0.0255, 0.5246, 0.6193], ["O", 0.3292, 0.7183, 0.844], ["Si", 0.3695, 0.7327, 0.5298], ["O", 0.6309, 0.9603, 0.9269], ["Si", 0.7674, 0.604, 0.8362], ["O", 0.5178, 0.9522, 0.6918], ["O", 0.1918, 0.57, 0.873], ["Si", 0.0522, 0.2421, 0.5693], ["O", 0.0485, 0.3763, 0.5546], ["O", 0.5596, 0.7722, 0.6325], ["Si", 0.0857, 0.473, 0.5221], ["O", 0.7661, 0.1549, 0.4997], ["O", 0.5695, 0.2636, 0.5075], ["Si", 0.1963, 0.4212, 0.6964], ["O", 0.0077, 0.2146, 0.6975], ["O", 0.2846, 0.5372, 0.8005], ["O", 0.6089, 0.5887, 0.688], ["Si", 0.9092, 0.119, 0.8885], ["Si", 0.5712, 0.0887, 0.5916], ["O", 0.1148, 0.9467, 0.7932], ["O", 0.259, 0.4507, 0.6022], ["Si", 0.9756, 0.8421, 0.6137], ["Si", 0.5711, 0.2817, 0.6517], ["Si", 0.6354, 0.7911, 0.7928], ["O", 0.6608, 0.3177, 0.8333], ["O", 0.8552, 0.3635, 0.904], ["O", 0.4434, 0.7446, 0.7055], ["O", 0.0159, 0.0279, 0.8827], ["O", 0.7183, 0.0613, 0.7246], ["O", 0.8806, 0.9411, 0.6054], ["Si", 0.2191, 0.1723, 0.5071], ["O", 0.3508, 0.2155, 0.5065], ["O", 0.6297, 0.7186, 0.7515], ["Si", 0.9742, 0.3415, 0.9263], ["O", 0.101, 0.6398, 0.9877], ["O", 0.1506, 0.1611, 0.8398], ["O", 0.0689, 0.4373, 0.919], ["Si", 0.5235, 0.6803, 0.5967], ["O", 0.193, 0.6695, 0.6047], ["Si", 0.8636, 0.48, 0.7617], ["Si", 0.1376, 0.9436, 0.68], ["Si", 0.1069, 0.202, 0.6624], ["O", 0.9441, 0.1776, 0.5479], ["Si", 0.8887, 0.0999, 0.5125], ["Si", 0.1197, 0.1249, 0.8837], ["Si", 0.7121, 0.1914, 0.8386], ["Si", 0.3168, 0.7867, 0.7207], ["O", 0.4695, 0.8529, 0.8838], ["O", 0.496, 0.9881, 0.6136], ["O", 0.0733, 0.4171, 0.7182], ["O", 0.3006, 0.2976, 0.8102], ["O", 0.6314, 0.6278, 0.5718], ["O", 0.9969, 0.4773, 0.4853], ["Si", 0.4978, 0.9134, 0.9251], ["O", 0.2748, 0.0941, 0.7775], ["Si", 0.2294, 0.6296, 0.8315]]}, "structure_after_r2scan": {"lattice_angstrom": [[11.592, 0.0, 0.0], [0.0, 11.592, 0.0], [0.0, 0.0, 33.615]], "sites_fractional": [["Ge", 0.1291, 0.0258, 0.4524], ["Ge", 0.2021, 0.2095, 0.4248], ["Ge", 0.9774, 0.4391, 0.4355], ["Ge", 0.3791, 0.7462, 0.4499], ["Ge", 0.5054, 0.9802, 0.4345], ["Ge", 0.7824, 0.2466, 0.4154], ["Ge", 0.5222, 0.4884, 0.4263], ["Ge", 0.7303, 0.6762, 0.4532], ["Ge", 0.1126, 0.3578, 0.3855], ["Sn", 0.3932, 0.1347, 0.394], ["Ge", 0.1008, 0.9134, 0.3888], ["Sn", 0.3901, 0.6232, 0.384], ["Ge", 0.6431, 0.371, 0.3806], ["Sn", 0.9134, 0.0766, 0.3876], ["Ge", 0.6408, 0.8553, 0.3961], ["Sn", 0.8862, 0.6156, 0.3978], ["Ge", 0.9923, 0.2416, 0.3416], ["Ge", 0.2539, 0.0066, 0.3468], ["Ge", 0.0044, 0.7561, 0.3488], ["Ge", 0.24, 0.4931, 0.3464], ["Ge", 0.5061, 0.2562, 0.3429], ["Ge", 0.744, 0.9887, 0.3462], ["Ge", 0.5153, 0.7625, 0.3437], ["Ge", 0.7554, 0.5097, 0.344], ["Ge", 0.125, 0.125, 0.3032], ["Ge", 0.375, 0.375, 0.3032], ["Ge", 0.125, 0.625, 0.3032], ["Ge", 0.375, 0.875, 0.3032], ["Ge", 0.625, 0.125, 0.3032], ["Ge", 0.875, 0.375, 0.3032], ["Ge", 0.625, 0.625, 0.3032], ["Ge", 0.875, 0.875, 0.3032], ["Ge", 0.0041, 0.9959, 0.2615], ["Ge", 0.2459, 0.2541, 0.2615], ["Ge", 0.0041, 0.4959, 0.2615], ["Ge", 0.2459, 0.7541, 0.2615], ["Ge", 0.5041, 0.9959, 0.2615], ["Ge", 0.7459, 0.2541, 0.2615], ["Ge", 0.5041, 0.4959, 0.2615], ["Ge", 0.7459, 0.7541, 0.2615], ["Ge", 0.125, 0.375, 0.217], ["Sn", 0.375, 0.125, 0.217], ["Ge", 0.125, 0.875, 0.217], ["Sn", 0.375, 0.625, 0.217], ["Ge", 0.625, 0.375, 0.217], ["Sn", 0.875, 0.125, 0.217], ["Ge", 0.625, 0.875, 0.217], ["Sn", 0.875, 0.625, 0.217], ["Ge", 0.0041, 0.2541, 0.1724], ["Ge", 0.2459, 0.9959, 0.1724], ["Ge", 0.0041, 0.7541, 0.1724], ["Ge", 0.2459, 0.4959, 0.1724], ["Ge", 0.5041, 0.2541, 0.1724], ["Ge", 0.7459, 0.9959, 0.1724], ["Ge", 0.5041, 0.7541, 0.1724], ["Ge", 0.7459, 0.4959, 0.1724], ["Ge", 0.125, 0.125, 0.1307], ["Ge", 0.375, 0.375, 0.1307], ["Ge", 0.125, 0.625, 0.1307], ["Ge", 0.375, 0.875, 0.1307], ["Ge", 0.625, 0.125, 0.1307], ["Ge", 0.875, 0.375, 0.1307], ["Ge", 0.625, 0.625, 0.1307], ["Ge", 0.875, 0.875, 0.1307], ["Ge", 0.9885, 0.0071, 0.0924], ["Ge", 0.2595, 0.2467, 0.0864], ["Ge", 0.0106, 0.4936, 0.0883], ["Ge", 0.2557, 0.7472, 0.0925], ["Ge", 0.5093, 0.9907, 0.0881], ["Ge", 0.7425, 0.25, 0.0848], ["Ge", 0.4975, 0.4934, 0.0863], ["Ge", 0.7493, 0.7513, 0.0918], ["Ge", 0.1332, 0.3713, 0.0455], ["Sn", 0.3791, 0.1008, 0.0366], ["Ge", 0.1268, 0.8812, 0.062], ["Sn", 0.3701, 0.6266, 0.0403], ["Ge", 0.6114, 0.3696, 0.0387], ["Sn", 0.8493, 0.0957, 0.0384], ["Ge", 0.6472, 0.8785, 0.0466], ["Sn", 0.8726, 0.6263, 0.0448], ["Ge", 0.0199, 0.2222, 0.0119], ["Ge", 0.1935, 0.994, 0.0046], ["Ge", 0.0727, 0.7769, 0.0036], ["Ge", 0.2081, 0.5252, 0.9982], ["Ge", 0.5137, 0.2183, 0.9871], ["Ge", 0.807, 0.8986, 0.9926], ["Ge", 0.5298, 0.7477, 0.0061], ["Ge", 0.7095, 0.5294, 0.0026], ["O", 0.3701, 0.8984, 0.4399], ["O", 0.7109, 0.1024, 0.8005], ["O", 0.0562, 0.7968, 0.5731], ["O", 0.5251, 0.8236, 0.81], ["O", 0.2083, 0.5204, 0.6699], ["O", 0.2253, 0.0349, 0.4942], ["O", 0.9822, 0.5583, 0.7643], ["Si", 0.4772, 0.2364, 0.5397], ["O", 0.3982, 0.1814, 0.8721], ["O", 0.6196, 0.6407, 0.9836], ["O", 0.7565, 0.7982, 0.5657], ["Si", 0.6402, 0.0389, 0.6936], ["O", 0.3312, 0.9247, 0.8342], ["O", 0.2598, 0.8471, 0.6887], ["O", 0.4606, 0.7463, 0.5751], ["O", 0.1122, 0.1162, 0.9894], ["O", 0.0649, 0.2134, 0.6168], ["O", 0.8137, 0.5261, 0.6453], ["Si", 0.2665, 0.945, 0.7918], ["O", 0.0798, 0.8767, 0.6458], ["O", 0.9736, 0.7829, 0.7711], ["Si", 0.5799, 0.8906, 0.6499], ["O", 0.1756, 0.2468, 0.4761], ["O", 0.1417, 0.8797, 0.971], ["O", 0.1755, 0.0643, 0.668], ["O", 0.723, 0.8891, 0.7809], ["O", 0.1128, 0.2194, 0.7679], ["Si", 0.3659, 0.1371, 0.9162], ["O", 0.6346, 0.4006, 0.9028], ["O", 0.4642, 0.3327, 0.6419], ["Si", 0.679, 0.0783, 0.9235], ["O", 0.799, 0.4873, 0.8005], ["O", 0.9352, 0.7115, 0.633], ["O", 0.7004, 0.9697, 0.6551], ["O", 0.6976, 0.0182, 0.5716], ["O", 0.8665, 0.5917, 0.572], ["O", 0.8604, 0.3455, 0.4461], ["O", 0.8221, 0.0771, 0.9257], ["O", 0.4566, 0.3535, 0.5652], ["Si", 0.0285, 0.2841, 0.7365], ["Si", 0.2127, 0.1838, 0.798], ["Si", 0.5487, 0.6384, 0.7254], ["Si", 0.8037, 0.9275, 0.5695], ["O", 0.2139, 0.2875, 0.6713], ["O", 0.4823, 0.1188, 0.5652], ["O", 0.8523, 0.1589, 0.8531], ["O", 0.8002, 0.5532, 0.8842], ["Si", 0.3348, 0.5359, 0.7553], ["O", 0.9827, 0.3138, 0.971], ["Si", 0.7613, 0.4523, 0.9131], ["Si", 0.4225, 0.8197, 0.8419], ["Si", 0.7749, 0.0117, 0.7713], ["O", 0.3943, 0.5758, 0.5302], ["O", 0.6075, 0.5875, 0.4542], ["Si", 0.7602, 0.6646, 0.5526], ["Si", 0.1563, 0.7038, 0.564], ["O", 0.9169, 0.3293, 0.7602], ["O", 0.1296, 0.6758, 0.8128], ["O", 0.2306, 0.4392, 0.5067], ["O", 0.404, 0.2333, 0.949], ["O", 0.3263, 0.8593, 0.7605], ["O", 0.4248, 0.017, 0.9282], ["O", 0.5786, 0.1646, 0.6877], ["O", 0.4732, 0.5515, 0.753], ["O", 0.6333, 0.5303, 0.8387], ["O", 0.1028, 0.5931, 0.5412], ["O", 0.9133, 0.771, 0.0054], ["Si", 0.5981, 0.4088, 0.8553], ["O", 0.9923, 0.0579, 0.474], ["O", 0.4228, 0.4425, 0.4642], ["O", 0.9131, 0.6436, 0.8324], ["O", 0.5748, 0.0281, 0.48], ["O", 0.6768, 0.3618, 0.6674], ["Si", 0.9144, 0.5803, 0.6178], ["Si", 0.3563, 0.3052, 0.8538], ["O", 0.0702, 0.9354, 0.7216], ["Si", 0.2003, 0.4623, 0.9051], ["O", 0.271, 0.6515, 0.7374], ["O", 0.6462, 0.1191, 0.8791], ["O", 0.8049, 0.4803, 0.7209], ["O", 0.6535, 0.2018, 0.4407], ["O", 0.6285, 0.1887, 0.6159], ["O", 0.7181, 0.7159, 0.8286], ["O", 0.2595, 0.3492, 0.8855], ["O", 0.2267, 0.1072, 0.9154], ["O", 0.4743, 0.5462, 0.6151], ["O", 0.4543, 0.7677, 0.4956], ["O", 0.4714, 0.8229, 0.9646], ["O", 0.0185, 0.2069, 0.9031], ["Si", 0.1795, 0.5279, 0.6233], ["O", 0.2603, 0.7624, 0.5392], ["Si", 0.3338, 0.5192, 0.4911], ["Si", 0.9976, 0.664, 0.7961], ["Si", 0.6529, 0.1459, 0.4848], ["O", 0.3093, 0.4212, 0.7292], ["O", 0.9152, 0.0046, 0.7744], ["Si", 0.4171, 0.4189, 0.6063], ["O", 0.2803, 0.6301, 0.4663], ["O", 0.6334, 0.1574, 0.96], ["O", 0.768, 0.6619, 0.5043], ["O", 0.2511, 0.4871, 0.9493], ["O", 0.4606, 0.393, 0.8515], ["O", 0.7777, 0.4832, 0.9593], ["Si", 0.7288, 0.4856, 0.6813], ["Si", 0.0194, 0.9125, 0.7658], ["O", 0.8783, 0.9561, 0.5301], ["O", 0.1915, 0.1841, 0.5533], ["O", 0.038, 0.5097, 0.6192], ["O", 0.3495, 0.7035, 0.8375], ["Si", 0.3926, 0.7158, 0.5352], ["O", 0.6349, 0.9462, 0.9288], ["Si", 0.7751, 0.5867, 0.8363], ["O", 0.5386, 0.9367, 0.6948], ["O", 0.215, 0.5672, 0.875], ["Si", 0.0683, 0.2333, 0.5686], ["O", 0.0606, 0.367, 0.5535], ["O", 0.5845, 0.7553, 0.6369], ["Si", 0.1004, 0.4654, 0.5218], ["O", 0.7882, 0.1301, 0.4952], ["O", 0.5979, 0.2395, 0.5153], ["Si", 0.2077, 0.4062, 0.6971], ["O", 0.0149, 0.2048, 0.6963], ["O", 0.2878, 0.5192, 0.8004], ["O", 0.6203, 0.5718, 0.6907], ["Si", 0.9127, 0.1058, 0.8912], ["Si", 0.5841, 0.0714, 0.5936], ["O", 0.1276, 0.9308, 0.7962], ["O", 0.2756, 0.4375, 0.6039], ["Si", 0.9899, 0.8283, 0.6146], ["Si", 0.5845, 0.2654, 0.6536], ["Si", 0.6497, 0.7789, 0.7943], ["O", 0.6649, 0.3, 0.834], ["O", 0.8522, 0.344, 0.9073], ["O", 0.4547, 0.7306, 0.7072], ["O", 0.0191, 0.0151, 0.8851], ["O", 0.7364, 0.051, 0.7273], ["O", 0.8941, 0.9268, 0.6062], ["Si", 0.2438, 0.1682, 0.5092], ["O", 0.3748, 0.2133, 0.5081], ["O", 0.6384, 0.7032, 0.754], ["Si", 0.9797, 0.3344, 0.9246], ["O", 0.0951, 0.6305, 0.9905], ["O", 0.1536, 0.1457, 0.8405], ["O", 0.0641, 0.4323, 0.9093], ["Si", 0.5422, 0.6636, 0.6018], ["O", 0.2075, 0.655, 0.6059], ["Si", 0.8759, 0.466, 0.762], ["Si", 0.1487, 0.9319, 0.682], ["Si", 0.1156, 0.1898, 0.6619], ["O", 0.9655, 0.163, 0.546], ["Si", 0.9094, 0.0806, 0.512], ["Si", 0.1231, 0.1118, 0.8847], ["Si", 0.7153, 0.174, 0.8409], ["Si", 0.328, 0.7731, 0.7224], ["O", 0.4746, 0.8314, 0.8863], ["O", 0.5155, 0.9678, 0.6163], ["O", 0.0882, 0.4014, 0.7209], ["O", 0.3007, 0.285, 0.8104], ["O", 0.6448, 0.6143, 0.5737], ["O", 0.0148, 0.4742, 0.4843], ["Si", 0.5013, 0.9001, 0.9264], ["O", 0.286, 0.0787, 0.7795], ["Si", 0.2428, 0.6174, 0.8311]]}, "definitions": "The barrier for holes is the channel's valence edge less the insulator's, and that for electrons is the insulator's conduction edge less the channel's. By our own rule, the glass's valence edge passes over one filled level for every 20 anions, which in oxides usually puts it 0.2 to 0.7 eV under the highest, and with nitrogen can put it further. Its conduction edge passes over up to as many empty levels that are spread over fewer than ten atoms.", "notes_on_the_results": {"caveats": ["The channel has next to no gap in this calculation, and any that the real one has would lower the barrier for electrons."]}, "run_times": ["r²SCAN and HSE06 on the channel's crystal in our DFT code (8 atoms): 55 s on 16 vCPUs (Intel Xeon).", "melt, quench and vibrations of the glass with PET-MAD, 6 runs (117 atoms): 2,438 to 2,602 s each on 4 vCPUs (AMD EPYC).", "r²SCAN relaxation of the glass in our DFT code, 6 runs (117 atoms): 114 to 294 s each on 16 vCPUs (AMD EPYC, Intel Xeon).", "levels of the glass in our DFT code, once with HSE06 and twice with dielectric-dependent PBE0, 6 runs (117 atoms): 205 to 374 s each on 16 vCPUs (AMD EPYC, Intel Xeon).", "melt and quench of the insulator on the channel with PET-MAD, 10 runs (251 atoms): 525 to 2,206 s each on 16 vCPUs (AMD EPYC, Intel Xeon).", "r²SCAN relaxation of the stack in our DFT code, 10 runs (251 atoms): 273 to 662 s each on 16 vCPUs (AMD EPYC, Intel Xeon)."]}